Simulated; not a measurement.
{"formula": "C5H6CdCl3N3O2", "space_group": "C2/c", "property": "refractive index and optical absorption", "method": {"name": "r²SCAN+rVV10 by independent particles, moved to HSE06's gap, without excitons, local fields, phonons or spin–orbit coupling", "program": "dft", "known_error": "In our tests on 54 crystals with direct gaps over 1.2 eV, it missed the refractive index measured below the gap by 3% on average, while Abbe numbers were about a quarter too high, and absorption near the edge was often only half the measured."}, "notes": ["Local fields would lower the index and the absorption most for light polarised perpendicular to its chains.", "The onsets share the error of HSE06's gap. In our tests on 150 semiconductors to which it gave 1 to 4 eV, HSE06 missed the measured gap by 0.3 eV on average, and was up to about 1 eV too narrow in ionic ones.", "The remaining notes are on the crystal's structure and ground state.", "The gap in r²SCAN+rVV10 is typically 20 to 30% too narrow, by our tests."], "structure": {"cell": {"a": 27.893, "b": 10.344, "c": 7.175, "beta": 95.75}, "sites": [["Cd", "8f", 0.0335, 0.1704, 0.4803], ["C", "8f", 0.1301, 0.3823, 1.0004], ["C", "8f", 0.1526, 0.1647, 0.9429], ["C", "8f", 0.1714, 0.4268, 0.9196], ["C", "8f", 0.1918, 0.2072, 0.8597], ["C", "8f", 0.2017, 0.34, 0.8491], ["O", "8f", 0.2078, 0.0002, 0.274], ["O", "8f", 0.2433, 0.3476, 0.2944], ["N", "8f", 0.0981, 0.46, 0.065], ["N", "8f", 0.1237, 0.252, 1.0112], ["N", "8f", 0.2207, 0.1136, 0.774], ["H", "8f", 0.0678, 0.4258, 0.1164], ["H", "8f", 0.0952, 0.2156, 0.0748], ["H", "8f", 0.1019, 0.4424, 0.5477], ["H", "8f", 0.1431, 0.0639, 0.9561], ["H", "8f", 0.1778, 0.4702, 0.4129], ["H", "8f", 0.233, 0.3727, 0.7843], ["Cl", "4e", 0, 0.3545, 0.25], ["Cl", "4e", 0, 0.7097, 0.25], ["Cl", "8f", 0.0519, 0.051, 0.1417], ["Cl", "8f", 0.1188, 0.2429, 0.4806]], "relaxed_in": "r²SCAN+rVV10", "starting_structure": "a measured one from the Crystallography Open Database"}, "values": {"refractive_index_at_long_wavelengths": 1.82, "electronic_permittivity": 3.32, "refractive_index_at_589_nm": 1.9, "refractive_index_at_589_nm_by_polarisation": {"at 34° from c": 1.61, "along b": 1.97, "at 28° from a": 2.07}, "birefringence_at_long_wavelengths": 0.372, "birefringence_at_589_nm": 0.46, "abbe_number": 13, "onset_of_direct_absorption_at_1_per_μm_eV": 3.37, "onset_above_band_gap_eV": 0.0, "onset_of_direct_absorption_at_10_per_μm_eV": 3.53, "direct_absorption_at_589_nm_per_μm": 0, "efficiency_of_an_ideal_solar_cell_0.5_μm_thick_by_direct_absorption_percent": 1.9}, "ground_state": {"method": "r²SCAN+rVV10", "program": "dft", "energy_above_hull_meV_per_atom": 300, "magnetic_order": "none"}, "notes_on_the_results": {"notes": ["Every transition is moved up by 0.81 eV, which makes the least direct gap 3.37 eV, as in HSE06. That is also its band gap.", "The transition across r²SCAN+rVV10's least direct gap, at Γ, is weak: its Kane energy 2|p|²/m is 0.62 eV, as a mean over polarisations. The first transition at that point whose mean Kane energy is 1 eV or more lies 1.99 eV higher.", "Some polarisation reaches 1 per μm at 3.37 eV, and at 3.68 eV all of them do, a spread of 0.32 eV. The first polarisation lies at 31° from a and the last at 37° from c, 90° apart.", "Up to 10 eV, the mean ε₂, smoothed by 0.1 eV, has 5 peaks, of which the lowest in energy and the most prominent are 3.7 at 3.7 eV, 1.7 at 4.6 eV, 2.4 at 6.2 eV and 3.2 at 8.4 eV.", "The remaining notes are on the crystal's structure and ground state.", "Its volume ends 5% smaller than in the measured structure from which it began. The calculation leaves out thermal and zero-point expansion."]}, "run_times": {"this_property": ["HSE06 single point with band energies (80 atoms, 9 k-points, bands at 5 k-points): 44 s on 32 vCPUs (Intel Xeon).", "r²SCAN+rVV10 single point with independent-particle optics (80 atoms, 18 k-points, 413 bands, k·p interpolation between the k-points): 70 s on 16 vCPUs (Intel Xeon).", "r²SCAN+rVV10 single point with independent-particle optics (80 atoms, 18 k-points, 1 k-point for the optics, 121 empty bands): 64 s on 16 vCPUs (Intel Xeon).", "Together these used 59 vCPU-minutes."]}}